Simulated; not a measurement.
{"formula": "KBC4O8", "space_group": "Cmcm", "property": "relaxed structure and formation energy", "method": {"name": "r²SCAN", "program": "dft", "known_error": "On oxides and halides in our tests, it missed measured formation enthalpies by 0.07 eV per atom and volumes by 1% on average. Its competing phases and elements may have used one too. Put on one zero, their energies agreed within 0.13 meV per atom in nine of ten, but about one magnetic run in fifty ended in another state."}, "notes": ["A learned potential took the relaxation's first steps, and DFT finished it. No distortion of lower symmetry was looked for, except any that an order of spins or orbitals brings, so the crystal may be unstable against one.", "The hull is built from a list of measured and predicted phases of these elements, in the same method. Most of those were relaxed by a learned potential and then loosely by DFT, which in a few left the potential's cell as it was.", "A label such as C1 counts that element's sites, in the structure's order.", "Our list of phases has no other structure of this formula, so none was compared.", "The gap in r²SCAN is typically 20 to 30% too narrow, by our tests."], "values": {"formation_energy_eV_per_atom": -1.541, "energy_above_hull_meV_per_atom": 77, "cohesive_energy_eV_per_atom": 5.84, "band_gap_eV": 4.0, "gap_is_direct": true, "least_direct_gap_eV": 4.0, "density_g_per_cm3": 2.03, "volume_Å3_per_atom": 13.22, "magnetic_order": "none", "dimensions_of_bonding": 3, "is_polar": false, "nearest_neighbours_Å": {"C–O": 1.2, "B–O": 1.47, "K–O": 2.75}, "neighbours": {"K": "8 O at 2.75 to 3.08 Å [KO₈ triangular dodecahedron]", "B": "4 O (2 at 1.47 and 2 at 1.48 Å)", "C1 and C2": "2 O at 1.20 to 1.32 Å (126 to 127° apart) and 1 C at 1.54 Å", "O1": "1 C at 1.20 Å and 2 K at 2.75 and 2.78 Å", "O2": "1 C at 1.32 Å and 1 B at 1.47 Å (C–O–B 110°)", "O3": "1 C at 1.32 Å, 1 B at 1.48 Å (C–O–B 109°) and 1 K at 3.08 Å", "O4": "1 C at 1.20 Å and 1 K at 2.77 Å"}, "shortest_distances_of_other_pairs_Å": {"K–C": 3.41}, "lowest_mixture_of_other_formulas": [{"formula": "CO2", "space_group": "Pa-3", "share_of_atoms": 0.485, "formation_energy_eV_per_atom": -1.365, "structure_is_from": "the Materials Project"}, {"formula": "K2C2O5", "space_group": "P2_1", "share_of_atoms": 0.237, "formation_energy_eV_per_atom": -1.768, "structure_is_from": "our own calculations"}, {"formula": "K5B19O31", "space_group": "C2/c", "share_of_atoms": 0.207, "formation_energy_eV_per_atom": -2.596, "structure_is_from": "the Materials Project"}, {"formula": "C", "share_of_atoms": 0.071}], "energy_above_that_mixture_meV_per_atom": 77}, "measured": ["Measured at 295 K: a = 8.270 Å, b = 11.010 Å and c = 8.169 Å (Zavalij et al., Acta Crystallographica B, 2003; COD 2104019). The relaxed volume is 0.5% smaller. In the measured cell, the relaxed fractional coordinates put every atom within 0.05 Å of its measured place.", "Measured: volume 13.28 Å³/atom (295 K, diffraction)."], "structure": {"cell": {"a": 8.243, "b": 10.974, "c": 8.184}, "sites": [["K", "4c", 0, 0.0686, 0.25], ["B", "4c", 0, 0.5695, 0.25], ["C", "8f", 0, 0.2346, 0.6561], ["C", "8g", 0.0932, 0.373, 0.25], ["O", "8f", 0, 0.1458, 0.5697], ["O", "8f", 0, 0.3493, 0.6069], ["O", "8g", 0.1425, 0.4877, 0.25], ["O", "8g", 0.1773, 0.2834, 0.25]], "relaxed_in": "r²SCAN", "before_relaxation": {"source": "a measured one from the Crystallography Open Database", "space_group": "Cmcm", "cell": {"a": 8.27, "b": 11.01, "c": 8.169}, "sites": [["K", "4c", 0, 0.0696, 0.25], ["B", "4c", 0, 0.5732, 0.25], ["C", "8f", 0, 0.2322, 0.6557], ["C", "8g", 0.0914, 0.3746, 0.25], ["O", "8f", 0, 0.1443, 0.5706], ["O", "8f", 0, 0.3481, 0.605], ["O", "8g", 0.1399, 0.4895, 0.25], ["O", "8g", 0.1741, 0.2852, 0.25]]}}, "notes_on_the_results": {"notes": ["The formation energy is relative to bcc K, α-rhombohedral B, graphite and O₂ molecules.", "The relaxed crystal is itself among the listed phases, one from the Materials Project, and the Materials Project or the COD lists a sample in its space group.", "No moments survive from a start with parallel spins.", "The band gap is direct, at a point near k = (0, 0, 0.33). Here k is in the reciprocal axes of the conventional cell."]}, "run_times": {"relaxation_and_ground_state": ["r²SCAN single point (28 atoms, 32 k-points, spin-polarised): 19 s on 4 vCPUs (AMD EPYC).", "r²SCAN single point (28 atoms, 128 k-points): 8 s on 16 vCPUs (AMD EPYC).", "r²SCAN relaxation (28 atoms, 32 k-points, 6 steps): 11 s on 16 vCPUs (AMD EPYC).", "r²SCAN single point with band energies, 2 runs (28 atoms, 32 k-points): 8 s (bands at 20 k-points) and 12 s (bands at 55 k-points) on 16 vCPUs (AMD EPYC).", "r²SCAN single point with band energies (28 atoms, 32 k-points, bands at 7 k-points): 18 s on 4 vCPUs (AMD EPYC).", "Together these used 13 vCPU-minutes."]}}